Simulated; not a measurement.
{"formula": "NaAlSi3O8", "space_group": "P-1", "property": "band gap", "method": {"name": "HSE06, without phonons or spin–orbit coupling, but for the values that name the coupling", "program": "dft"}, "notes": ["Coordinates of k are in the reciprocal axes of the conventional cell."], "structure": {"cell": {"a": 7.174, "b": 7.429, "c": 7.714, "alpha": 115.16, "beta": 107.47, "gamma": 100.48}, "sites": [["Na", "2i", 0.1448, 0.2747, 0.2521], ["Al", "2i", 0.2077, 0.842, 0.1764], ["Si", "2i", 0.237, 0.1823, 0.8252], ["Si", "2i", 0.3123, 0.5807, 0.7996], ["Si", "2i", 0.3595, 0.7965, 0.5599], ["O", "2i", 0.0338, 0.1225, 0.8656], ["O", "2i", 0.1898, 0.7063, 0.9198], ["O", "2i", 0.2245, 0.3288, 0.7176], ["O", "2i", 0.2599, 0.9683, 0.6704], ["O", "2i", 0.2679, 0.7081, 0.3108], ["O", "2i", 0.278, 0.5902, 0.5848], ["O", "2i", 0.3892, 0.1025, 0.3198], ["O", "2i", 0.4376, 0.317, 0.0538]], "relaxed_in": "r²SCAN", "starting_structure": "a measured one from the Crystallography Open Database"}, "values": {"band_gap_eV": 6.87, "gap_type": "indirect", "valence_top_at": "zone-boundary point k = (0.5, 0, −0.5)", "conduction_bottom_at": "Γ", "least_direct_gap_eV": 6.96, "least_direct_gap_at": "Γ", "band_gap_with_spin_orbit_eV": 6.87}, "ground_state": {"method": "r²SCAN", "program": "dft", "energy_above_hull_meV_per_atom": 0, "band_gap_eV": 5.73, "magnetic_order": "none"}, "notes_on_the_results": {"notes": ["Spin–orbit coupling doesn't change the gap in r²SCAN on this structure, and so is taken not to change HSE06's."], "on_the_method": {"known_error": "In our tests on 19 crystals other than halides to which it gave over 6 eV, HSE06 missed the measured gap, mostly an edge of absorption, by 0.65 eV on average, and was usually too narrow."}}, "run_times": {"this_property": ["HSE06 single point with band energies (26 atoms, 3×3×3 k-mesh, bands at 7 k-points): 29 s on 16 vCPUs (AMD EPYC).", "r²SCAN+SOC single point with band energies (26 atoms, 36 k-points, with a search for the band edges over many further k-points): 21 s on 16 vCPUs (AMD EPYC).", "Together these used 13 vCPU-minutes.", "Of these, the runs added for a study of the band edges with spin–orbit coupling (methods run: r²SCAN+SOC) used 5.6 vCPU-minutes.", "A calculation may also rest on runs that weren't added for it."]}}